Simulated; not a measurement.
{"formula": "Rb2BaCd2Se4", "space_group": "C2/m", "property": "Bader charges", "method": {"name": "r²SCAN+rVV10, with Bader's analysis of the density", "program": "our DFT code", "known_error": "In our tests on over 100 crystals, our DFT code's and VASP's mean charges of an element differed by 0.01 e in the median, and by about 0.3 e at most, in perchlorates, where our DFT code's match a calculation with all the electrons."}, "notes": ["Sites are numbered by element in the order of the structure's list, and are given only where an element's atoms differ by 0.05 e or more.", "A Bader charge is not an oxidation state: in a salt it's usually smaller, and in an alloy it also counts how the atoms share the space.", "Our own script averages the atoms' charges, and gives any maximum of the density on a bond between two like atoms of a non-metal or metalloid to those atoms.", "The remaining notes are on the crystal's structure and ground state.", "The gap in r²SCAN+rVV10 is typically 20 to 30% too narrow, by our tests."], "structure": {"cell": {"a": 17.082, "b": 4.445, "c": 8.353, "beta": 110.99}, "sites": [["Rb", "4i", 0.1237, 0, 0.5474], ["Ba", "2a", 0, 0, 0], ["Cd", "4i", 0.3274, 0, 0.023], ["Se", "4i", 0.2111, 0, 0.1821], ["Se", "4i", 0.4756, 0, 0.2557]], "relaxed_in": "r²SCAN+rVV10", "starting_structure": "a calculated one from the Alexandria database"}, "values": {"mean_charges_e": {"Rb": 0.81, "Ba": 1.41, "Cd": 0.7, "Se": -1.11}, "charges_of_unlike_sites_e": {"Se1": -1.03, "Se2": -1.19}, "mean_basin_volumes_Å3": {"Rb": 30.1, "Ba": 27.0, "Cd": 21.4, "Se": 40.4}}, "ground_state": {"method": "r²SCAN+rVV10", "program": "our DFT code", "energy_above_hull_meV_per_atom": 17, "magnetic_order": "none"}, "run_times": {"this_property": ["Our DFT code, r²SCAN+rVV10 single point with Bader charges (9 atoms, 144 k-points): 11 s on 16 vCPUs (Intel Xeon)."]}}